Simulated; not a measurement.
{"formula": "C12H30IN6NaO6", "space_group": "R-3", "property": "orbital make-up of the electronic states", "method": {"name": "r²SCAN+rVV10, with Löwdin's projections of the states", "program": "our DFT code", "known_error": "In our tests on 61 crystals, our DFT code and VASP agreed within 0.05 eV on a centre and 1 point on a share nine times in ten, but another choice of orbitals often changes a share by 10 to 60% of itself, and typically moves a centre by 0.1 eV, or by 0.3 for an early metal's d and 0.7 for a metal's p."}, "notes": ["Our DFT code projects the states on free atoms' orbitals, made orthogonal by Löwdin's method, and our own script averages over energy, so counts and shares are approximate.", "A shell's centre is the mean energy of the middle 80% of its filled states, over all its element's atoms, and its marks are the means around their 10% and 90% points. Its count includes its share of the bonds, so a formally empty shell has one too.", "What a shell has below the lowest energy that is counted, as in the 2s bands of N, O and F, is left out, so its count can be short.", "Energies are from the valence-band top, and states are counted down to −12 eV. A shell may have gaps between its marks, so its centre is a mean and needn't be a level. Weight in a distant band can pull a mark far out, and the centre too.", "The shares of the highest filled and the lowest empty state are means over any states that are degenerate with them. Those within 0.3 eV can differ, since a flatter band nearby can outweigh that state.", "These states are calculated without spin–orbit coupling, which would split I 5p.", "The remaining notes are on the crystal's structure and ground state.", "In a crystal of molecules, the gap in r²SCAN+rVV10 was typically 35 to 45% narrower than by G₀W₀ in our tests.", "With spin–orbit coupling a gap in r²SCAN+rVV10 is usually too narrow, so it needn't be nearer the real one than the gap without."], "caution": "Some of these results are doubtful; see the notes after them.", "structure": {"cell": {"a": 10.838, "c": 14.215}, "sites": [["Na", "3a", 0, 0, 0], ["C", "18f", 0.0266, 0.1457, 0.2431], ["C", "18f", 0.0273, 0.148, 0.7875], ["O", "18f", 0.0321, 0.1735, 0.8859], ["N", "18f", 0.0474, 0.2831, 0.2108], ["H", "18f", 0.0324, 0.5608, 0.0958], ["H", "18f", 0.0252, 0.1448, 0.3203], ["H", "18f", 0.0353, 0.2673, 0.8923], ["H", "18f", 0.0458, 0.245, 0.7506], ["H", "18f", 0.0454, 0.4431, 0.8067], ["I", "3b", 0, 0, 0.5]], "relaxed_in": "r²SCAN+rVV10", "starting_structure": "a measured one from the Crystallography Open Database"}, "values": {"filled_shells": {"C 2p": {"electrons_per_atom": 2.6, "centre_eV": -5.3, "lower_mark_eV": -9.0, "upper_mark_eV": -1.5}, "O 2p": {"electrons_per_atom": 4.8, "centre_eV": -3.59, "lower_mark_eV": -8.0, "upper_mark_eV": -0.7}, "N 2p": {"electrons_per_atom": 4.0, "centre_eV": -4.63, "lower_mark_eV": -8.2, "upper_mark_eV": -0.8}, "H 1s": {"electrons_per_atom": 0.6, "centre_eV": -5.67, "lower_mark_eV": -9.2, "upper_mark_eV": -2.2}, "I 5p": {"electrons_per_atom": 5.7, "centre_eV": -0.14, "lower_mark_eV": -0.8, "upper_mark_eV": 0.0}}, "shares_within_0.3_eV_of_the_valence_band_top_percent": {"I 5p": 80, "C 2p": 6, "N 2p": 6, "O 2p": 4, "H 1s": 1, "the rest": 2}, "shares_within_0.3_eV_of_the_conduction_band_bottom_percent": {"H 1s": 42, "C 2p": 12, "N 2p": 2, "O 2p": 1, "the rest": 43}, "shares_of_the_highest_filled_state_percent": {"I 5p": 86, "C 2p": 6, "N 2p": 3, "O 2p": 2, "H 1s": 1, "the rest": 3}, "shares_of_the_lowest_empty_state_percent": {"H 1s": 42, "C 2p": 13, "N 2p": 1, "the rest": 44}}, "ground_state": {"method": "r²SCAN+rVV10", "program": "our DFT code", "energy_above_hull_meV_per_atom": 134, "magnetic_order": "none"}, "notes_on_the_results": {"notes": ["The rest of the states lies in shells that aren't named, such as most elements' outer s, or in no orbital, as between the atoms. At the conduction-band bottom it is so large that the named shells are a poor description. Most metals' empty p shells aren't projected on, so their neighbours' counts and shares take in part of that weight."]}, "run_times": {"this_property": ["Our DFT code, r²SCAN+rVV10 single point with density of states (56 atoms, 4×4×4 k-mesh, 7×7×7 k-mesh for the density of states): 49 s on 16 vCPUs (AMD EPYC)."]}}